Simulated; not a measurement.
{"material": "Au(001) on Re-ended ReB₂(0001) (rhenium diboride structure)", "family": "metal films on borides", "design": {"metal": "Au(001)", "substrate": "ReB2(0001):Re"}, "interface": "Au(001) on Re-ended ReB₂(0001) (rhenium diboride structure)", "metal_structure": "fcc", "model": "A clean film on a clean face, at 0 K. It is strained to a common cell with at least six of its atoms to a layer, and never to a smaller one or a multiple of that, even where the two lattices match, so it usually meets the face at many different sites. The work of adhesion is the work to part them, or twice the metal's surface energy if that is less. The contact angle follows from it by the Young–Dupré equation.", "method": "r²SCAN+rVV10 with PAW at 450 eV, in the DFT code. The learned potential PET-MAD searched for the face's reconstruction and the film's placing, and DFT relaxed the lowest that it found, with the ceramic's lower half held and the film's outer layers rigid. There is no dipole correction. Each material's crystal and surface energy, and an insulator's band edges, were calculated once beforehand, and aren't among this design's timed runs.", "check_against_measurements": {"summary": "The work of adhesion was compared with published wetting, mostly read at second hand (Samsonov 1973, Passerone 2006 and 2007, and others). Nearly all is of liquid drops, whose works were divided by 0.78, the median ratio of the liquids' measured tensions to the calculated surface energies. On 18 pairs, changes were 1.21 J/m² off, against 1.36 for predicting none. All 18 were calculated to wet fully, though 13 were measured at over 90°, perhaps on oxidised faces. Each value is then twice the metal's surface energy, whatever the substrate. With one disputed pair, Cu on TiB₂, the method is no better than predicting no change. The height is unchecked. Those pairs are all on TiB₂, ZrB₂ and HfB₂, so the other borides are unchecked, as are films of Sb, Bi and compounds.", "properties": {"work of adhesion": {"bar": "missed, with an error in a change of 1.21 J/m² where at most 0.45 was allowed, and 55% of signs right where 80% were needed", "least_change_taken_as_resolved": "1.3 J/m²"}}}, "known_limit": "The work to part is the strained film's, while the metal's surface energy is the unstrained one. The contact angle, the cap on the work of adhesion and any interface energy therefore mix the two, and may be biased where the strain changes the film's area by over 5%, as it does in this cell. The size of that bias wasn't calculated.", "warnings": ["This face's ending names its highest atoms, or an ionic crystal's highest cation, which needn't make up its whole outer plane."], "caution": "Some of these results are doubtful; see the notes after them.", "work_of_adhesion_J_per_m2": 2.79, "work_to_part_J_per_m2": 3.69, "work_to_part_before_sides_relax_J_per_m2": 3.89, "work_to_part_by_PET_MAD_J_per_m2": 3.25, "given_back_as_sides_relax_J_per_m2": {"film": 0.17, "ceramic": 0.03}, "contact_angle_degrees": 0, "metal_surface_energy_J_per_m2": 1.39, "ceramic_surface_energy_mean_of_both_faces_J_per_m2": 4.27, "first_layer_above_highest_ceramic_atom_angstrom": 2.24, "first_layer_to_nearest_ceramic_atom": {"Au–Re": {"least_angstrom": 2.74, "mean_angstrom": 2.78, "film_atoms": 11, "film_atoms_near_the_least": 11, "near_means_within_angstrom": 0.35}, "Au–B": {"least_angstrom": 3.59, "mean_angstrom": 3.67, "film_atoms": 11, "film_atoms_near_the_least": 11, "near_means_within_angstrom": 0.35}}, "in_the_top_angstrom_of_a_cell_of_the_bare_face": "1 Re", "area_angstrom2": 87.2, "film_principal_strains": [-0.0007, -0.0559], "angle_as_laid_between_film_shortest_in_plane_bond_and_face_shortest_repeat_degrees": 13.9, "k_mesh": [3, 3, 1], "crystals": ["ReB₂ is indexed in P63/mmc, with a = 2.897 Å, c = 7.457 Å, as DFT relaxed it. It started from the Crystallography Open Database's entry 2310090, which PET-MAD relaxed first."], "structure_relaxed_by_PET_MAD": {"cell_angstrom": [[4.346, 7.527, 0.0], [-10.14, 2.509, 0.0], [0.0, 0.0, 32.829]], "elements": ["Re", "Re", "Re", "Re", "Re", "Re", "Re", "Re", "Re", "Re", "Re", "Re", "B", "B", "B", "B", "B", "B", "B", "B", "B", "B", "B", "B", "B", "B", "B", "B", "B", "B", "B", "B", "B", "B", "B", "B", "Re", "Re", "Re", "Re", "Re", "Re", "Re", "Re", "Re", "Re", "Re", "Re", "B", "B", "B", "B", "B", "B", "B", "B", "B", "B", "B", "B", "B", "B", "B", "B", "B", "B", "B", "B", "B", "B", "B", "B", "Re", "Re", "Re", "Re", "Re", "Re", "Re", "Re", "Re", "Re", "Re", "Re", "B", "B", "B", "B", "B", "B", "B", "B", "B", "B", "B", "B", "B", "B", "B", "B", "B", "B", "B", "B", "B", "B", "B", "B", "Re", "Re", "Re", "Re", "Re", "Re", "Re", "Re", "Re", "Re", "Re", "Re", "B", "B", "B", "B", "B", "B", "B", "B", "B", "B", "B", "B", "B", "B", "B", "B", "B", "B", "B", "B", "B", "B", "B", "B", "Au", "Au", "Au", "Au", "Au", "Au", "Au", "Au", "Au", "Au", "Au", "Au", "Au", "Au", "Au", "Au", "Au", "Au", "Au", "Au", "Au", "Au", "Au", "Au", "Au", "Au", "Au", "Au", "Au", "Au", "Au", "Au", "Au", "Au", "Au", "Au", "Au", "Au", "Au", "Au", "Au", "Au", "Au", "Au"], "positions_angstrom": [[-5.793, 6.695, 18.305], [-2.872, 6.715, 18.301], [0.002, 6.719, 18.273], [-7.239, 4.153, 18.303], [-4.348, 4.172, 18.292], [-1.44, 4.183, 18.298], [1.44, 4.153, 18.292], [-4.334, 9.194, 18.312], [-5.769, 1.646, 18.281], [-2.948, 1.667, 18.275], [-0.026, 1.649, 18.307], [2.873, 6.694, 18.301], [-7.242, 5.842, 16.88], [-4.343, 5.859, 16.877], [-1.447, 5.854, 16.865], [-8.697, 3.337, 16.884], [-5.793, 3.337, 16.867], [-2.899, 3.348, 16.865], [-0.007, 3.33, 16.877], [-5.797, 8.364, 16.881], [-2.896, 8.363, 16.865], [-0.004, 8.359, 16.826], [-1.464, 0.832, 16.87], [1.445, 5.842, 16.868], [-5.796, 6.69, 16.152], [-2.898, 6.691, 16.144], [-0.0, 6.688, 16.13], [-7.245, 4.174, 16.15], [-4.348, 4.185, 16.141], [-1.45, 4.18, 16.146], [1.446, 4.172, 16.146], [-4.348, 9.197, 16.153], [-5.795, 1.67, 16.132], [-2.902, 1.673, 16.131], [-0.007, 1.664, 16.152], [2.894, 6.686, 16.146], [-7.243, 5.85, 14.634], [-4.346, 5.855, 14.631], [-1.449, 5.852, 14.626], [-8.694, 3.342, 14.635], [-5.796, 3.344, 14.627], [-2.898, 3.346, 14.626], [-0.001, 3.34, 14.632], [-5.795, 8.362, 14.634], [-2.899, 8.363, 14.627], [-0.001, 8.362, 14.61], [-1.45, 0.834, 14.628], [1.449, 5.85, 14.628], [-5.797, 6.689, 13.115], [-2.899, 6.69, 13.112], [-0.001, 6.688, 13.108], [-7.246, 4.18, 13.114], [-4.348, 4.181, 13.112], [-1.449, 4.18, 13.112], [1.447, 4.178, 13.114], [-4.349, 9.199, 13.114], [-5.797, 1.672, 13.108], [-2.898, 1.672, 13.108], [-0.002, 1.67, 13.114], [2.896, 6.688, 13.113], [-7.245, 5.853, 12.399], [-4.348, 5.854, 12.398], [-1.451, 5.853, 12.396], [-8.694, 3.344, 12.4], [-5.797, 3.346, 12.396], [-2.899, 3.345, 12.396], [-0.002, 3.344, 12.398], [-5.796, 8.362, 12.399], [-2.9, 8.363, 12.396], [-0.002, 8.363, 12.389], [-1.45, 0.835, 12.397], [1.448, 5.852, 12.397], [-5.794, 6.691, 10.878], [-2.897, 6.691, 10.878], [0.0, 6.691, 10.878], [-7.243, 4.182, 10.878], [-4.346, 4.182, 10.878], [-1.449, 4.182, 10.878], [1.449, 4.182, 10.878], [-4.346, 9.2, 10.878], [-5.794, 1.673, 10.878], [-2.897, 1.673, 10.878], [0.0, 1.673, 10.878], [2.897, 6.691, 10.878], [-7.243, 5.854, 9.368], [-4.346, 5.854, 9.368], [-1.448, 5.854, 9.368], [-8.691, 3.345, 9.368], [-5.794, 3.345, 9.368], [-2.897, 3.345, 9.368], [0.0, 3.345, 9.368], [-5.794, 8.363, 9.368], [-2.897, 8.363, 9.368], [0.0, 8.363, 9.368], [-1.448, 0.836, 9.368], [1.449, 5.854, 9.368], [-5.794, 6.69, 8.676], [-2.897, 6.69, 8.676], [0.0, 6.69, 8.676], [-7.243, 4.182, 8.676], [-4.345, 4.182, 8.676], [-1.448, 4.182, 8.676], [1.449, 4.182, 8.676], [-4.345, 9.2, 8.676], [-5.794, 1.672, 8.676], [-2.897, 1.672, 8.676], [0.0, 1.672, 8.676], [2.898, 6.69, 8.676], [-7.242, 5.854, 7.167], [-4.345, 5.854, 7.167], [-1.448, 5.854, 7.167], [-8.691, 3.345, 7.167], [-5.794, 3.345, 7.167], [-2.896, 3.345, 7.167], [0.001, 3.345, 7.167], [-5.794, 8.363, 7.167], [-2.896, 8.363, 7.167], [0.001, 8.363, 7.167], [-1.448, 0.836, 7.167], [1.45, 5.854, 7.167], [-7.242, 7.526, 5.5], [-4.345, 7.526, 5.5], [-1.448, 7.526, 5.5], [-8.691, 5.017, 5.5], [-5.794, 5.017, 5.5], [-2.896, 5.017, 5.5], [0.001, 5.017, 5.5], [-5.794, 10.036, 5.5], [-7.242, 2.508, 5.5], [-4.345, 2.508, 5.5], [-1.448, 2.508, 5.5], [1.45, 7.526, 5.5], [1.45, 4.181, 5.547], [-5.793, 6.69, 5.547], [-2.896, 6.69, 5.547], [0.001, 1.672, 5.547], [-7.242, 4.181, 5.547], [-4.345, 4.181, 5.547], [-1.448, 4.181, 5.547], [2.898, 6.69, 5.547], [-4.345, 9.199, 5.547], [-5.793, 1.672, 5.547], [-2.896, 1.672, 5.547], [0.001, 6.69, 5.547], [-8.754, 8.324, 20.544], [-1.381, 5.949, 20.606], [-2.916, 3.35, 20.554], [-4.3, 5.925, 20.614], [-5.86, 8.395, 20.628], [-7.503, 10.848, 20.602], [-2.748, 8.391, 20.673], [-4.336, 10.828, 20.658], [-10.188, 5.78, 20.624], [-1.308, 10.779, 20.602], [-7.215, 5.795, 20.596], [-8.68, 5.047, 23.005], [-10.658, 7.108, 23.038], [-2.572, 2.589, 23.108], [-4.605, 4.658, 23.047], [-6.596, 6.872, 23.066], [-8.598, 9.034, 23.119], [-2.54, 6.57, 23.065], [-4.449, 8.591, 23.046], [-6.321, 10.651, 23.065], [-0.482, 8.464, 22.872], [-2.442, 10.456, 23.081], [-8.628, 6.936, 25.278], [-0.463, 6.479, 25.278], [-2.57, 4.655, 25.278], [-4.545, 6.708, 25.278], [-6.52, 8.76, 25.278], [-8.496, 10.813, 25.278], [-2.438, 8.532, 25.278], [-4.413, 10.585, 25.278], [-10.735, 5.111, 25.278], [-0.331, 10.357, 25.278], [-6.652, 4.883, 25.278], [-8.693, 4.997, 27.329], [-10.669, 7.05, 27.329], [-2.636, 2.716, 27.329], [-4.611, 4.769, 27.329], [-6.586, 6.821, 27.329], [-8.562, 8.874, 27.329], [-2.504, 6.593, 27.329], [-4.479, 8.646, 27.329], [-6.455, 10.699, 27.329], [-0.397, 8.418, 27.329], [-2.372, 10.471, 27.329]]}, "structure_relaxed_by_DFT": {"cell_angstrom": [[4.346, 7.527, 0.0], [-10.14, 2.509, 0.0], [0.0, 0.0, 32.829]], "elements": ["Re", "Re", "Re", "Re", "Re", "Re", "Re", "Re", "Re", "Re", "Re", "Re", "B", "B", "B", "B", "B", "B", "B", "B", "B", "B", "B", "B", "B", "B", "B", "B", "B", "B", "B", "B", "B", "B", "B", "B", "Re", "Re", "Re", "Re", "Re", "Re", "Re", "Re", "Re", "Re", "Re", "Re", "B", "B", "B", "B", "B", "B", "B", "B", "B", "B", "B", "B", "B", "B", "B", "B", "B", "B", "B", "B", "B", "B", "B", "B", "Re", "Re", "Re", "Re", "Re", "Re", "Re", "Re", "Re", "Re", "Re", "Re", "B", "B", "B", "B", "B", "B", "B", "B", "B", "B", "B", "B", "B", "B", "B", "B", "B", "B", "B", "B", "B", "B", "B", "B", "Re", "Re", "Re", "Re", "Re", "Re", "Re", "Re", "Re", "Re", "Re", "Re", "B", "B", "B", "B", "B", "B", "B", "B", "B", "B", "B", "B", "B", "B", "B", "B", "B", "B", "B", "B", "B", "B", "B", "B", "Au", "Au", "Au", "Au", "Au", "Au", "Au", "Au", "Au", "Au", "Au", "Au", "Au", "Au", "Au", "Au", "Au", "Au", "Au", "Au", "Au", "Au", "Au", "Au", "Au", "Au", "Au", "Au", "Au", "Au", "Au", "Au", "Au", "Au", "Au", "Au", "Au", "Au", "Au", "Au", "Au", "Au", "Au", "Au"], "positions_angstrom": [[-5.795, 6.719, 18.27], [-2.884, 6.714, 18.269], [-0.02, 6.744, 18.261], [-7.271, 4.183, 18.272], [-4.337, 4.215, 18.258], [-1.449, 4.176, 18.27], [1.443, 4.142, 18.264], [-4.362, 9.206, 18.284], [-5.752, 1.655, 18.265], [-2.957, 1.679, 18.26], [-0.003, 1.645, 18.28], [2.886, 6.704, 18.274], [-7.237, 5.856, 16.85], [-4.347, 5.875, 16.845], [-1.447, 5.851, 16.852], [-8.696, 3.345, 16.851], [-5.796, 3.356, 16.858], [-2.899, 3.356, 16.845], [-0.006, 3.334, 16.854], [-5.801, 8.374, 16.849], [-2.899, 8.378, 16.855], [-0.002, 8.369, 16.822], [-1.463, 0.845, 16.856], [1.442, 5.846, 16.862], [-5.797, 6.699, 16.12], [-2.897, 6.699, 16.119], [-0.001, 6.692, 16.119], [-7.246, 4.182, 16.124], [-4.35, 4.196, 16.115], [-1.446, 4.182, 16.123], [1.443, 4.178, 16.123], [-4.348, 9.204, 16.126], [-5.796, 1.683, 16.12], [-2.904, 1.681, 16.116], [-0.01, 1.669, 16.127], [2.888, 6.694, 16.123], [-7.244, 5.856, 14.605], [-4.348, 5.863, 14.601], [-1.45, 5.855, 14.606], [-8.696, 3.348, 14.607], [-5.796, 3.35, 14.606], [-2.9, 3.351, 14.603], [-0.004, 3.343, 14.606], [-5.799, 8.37, 14.605], [-2.9, 8.37, 14.607], [-0.003, 8.366, 14.592], [-1.455, 0.839, 14.607], [1.445, 5.853, 14.608], [-5.796, 6.694, 13.101], [-2.897, 6.694, 13.101], [-0.001, 6.692, 13.101], [-7.244, 4.182, 13.103], [-4.347, 4.186, 13.101], [-1.449, 4.183, 13.102], [1.447, 4.181, 13.104], [-4.347, 9.202, 13.102], [-5.795, 1.675, 13.1], [-2.9, 1.675, 13.1], [-0.002, 1.672, 13.102], [2.894, 6.692, 13.102], [-7.244, 5.856, 12.369], [-4.346, 5.857, 12.368], [-1.45, 5.855, 12.369], [-8.693, 3.347, 12.37], [-5.795, 3.348, 12.369], [-2.898, 3.348, 12.367], [-0.001, 3.346, 12.369], [-5.796, 8.366, 12.369], [-2.898, 8.366, 12.37], [-0.001, 8.364, 12.364], [-1.45, 0.837, 12.369], [1.448, 5.854, 12.37], [-5.794, 6.691, 10.878], [-2.897, 6.691, 10.878], [0.0, 6.691, 10.878], [-7.243, 4.182, 10.878], [-4.346, 4.182, 10.878], [-1.449, 4.182, 10.878], [1.449, 4.182, 10.878], [-4.346, 9.2, 10.878], [-5.794, 1.673, 10.878], [-2.897, 1.673, 10.878], [0.0, 1.673, 10.878], [2.897, 6.691, 10.878], [-7.243, 5.854, 9.368], [-4.346, 5.854, 9.368], [-1.448, 5.854, 9.368], [-8.691, 3.345, 9.368], [-5.794, 3.345, 9.368], [-2.897, 3.345, 9.368], [0.0, 3.345, 9.368], [-5.794, 8.363, 9.368], [-2.897, 8.363, 9.368], [0.0, 8.363, 9.368], [-1.448, 0.836, 9.368], [1.449, 5.854, 9.368], [-5.794, 6.69, 8.676], [-2.897, 6.69, 8.676], [0.0, 6.69, 8.676], [-7.243, 4.182, 8.676], [-4.345, 4.182, 8.676], [-1.448, 4.182, 8.676], [1.449, 4.182, 8.676], [-4.345, 9.2, 8.676], [-5.794, 1.672, 8.676], [-2.897, 1.672, 8.676], [0.0, 1.672, 8.676], [2.898, 6.69, 8.676], [-7.242, 5.854, 7.167], [-4.345, 5.854, 7.167], [-1.448, 5.854, 7.167], [-8.691, 3.345, 7.167], [-5.794, 3.345, 7.167], [-2.896, 3.345, 7.167], [0.001, 3.345, 7.167], [-5.794, 8.363, 7.167], [-2.896, 8.363, 7.167], [0.001, 8.363, 7.167], [-1.448, 0.836, 7.167], [1.45, 5.854, 7.167], [-7.242, 7.526, 5.5], [-4.345, 7.526, 5.5], [-1.448, 7.526, 5.5], [-8.691, 5.017, 5.5], [-5.794, 5.017, 5.5], [-2.896, 5.017, 5.5], [0.001, 5.017, 5.5], [-5.794, 10.036, 5.5], [-7.242, 2.508, 5.5], [-4.345, 2.508, 5.5], [-1.448, 2.508, 5.5], [1.45, 7.526, 5.5], [1.45, 4.181, 5.547], [-5.793, 6.69, 5.547], [-2.896, 6.69, 5.547], [0.001, 1.672, 5.547], [-7.242, 4.181, 5.547], [-4.345, 4.181, 5.547], [-1.448, 4.181, 5.547], [2.898, 6.69, 5.547], [-4.345, 9.199, 5.547], [-5.793, 1.672, 5.547], [-2.896, 1.672, 5.547], [0.001, 6.69, 5.547], [-8.757, 8.334, 20.447], [-1.41, 5.862, 20.508], [-2.94, 3.385, 20.494], [-4.336, 5.943, 20.538], [-5.854, 8.395, 20.584], [-7.448, 10.88, 20.527], [-2.797, 8.383, 20.544], [-4.335, 10.832, 20.611], [-10.162, 5.776, 20.541], [-1.385, 10.872, 20.466], [-7.229, 5.838, 20.518], [-8.494, 5.009, 22.885], [-10.509, 7.1, 22.902], [-2.44, 2.5, 22.962], [-4.325, 4.648, 22.918], [-6.363, 6.818, 22.939], [-8.482, 9.065, 22.975], [-2.218, 6.731, 22.94], [-4.26, 8.617, 22.906], [-6.162, 10.626, 22.903], [-0.065, 8.408, 21.46], [-2.086, 10.317, 22.973], [-8.421, 6.918, 25.06], [-0.256, 6.461, 25.06], [-2.363, 4.636, 25.06], [-4.338, 6.689, 25.06], [-6.314, 8.742, 25.06], [-8.289, 10.795, 25.06], [-2.231, 8.514, 25.06], [-4.206, 10.567, 25.06], [-10.528, 5.093, 25.06], [-0.124, 10.339, 25.06], [-6.445, 4.865, 25.06], [-8.486, 4.979, 27.11], [-10.462, 7.031, 27.11], [-2.428, 2.698, 27.11], [-4.404, 4.75, 27.11], [-6.379, 6.803, 27.11], [-8.355, 8.856, 27.11], [-2.297, 6.575, 27.11], [-4.272, 8.628, 27.11], [-6.248, 10.681, 27.11], [-0.19, 8.4, 27.11], [-2.165, 10.453, 27.11]]}, "work_of_adhesion_is_capped": "The calculated work to part is larger than the metal's own work of cohesion, so the work of adhesion is the latter. The work to part is the interface's, and a margin of under about 0.1 J/m² doesn't settle which would break first.", "notes_on_the_results": {"warnings": ["The first layer's atoms have moved sideways against one another by 1.0 Å in rms, so that layer has turned or rearranged under the rest of the film, and the results are for that structure. In PET-MAD this placing takes 3.25 J/m² to part, against a median of 3.23 for all 16.", "Relaxed from where they part, the two sides would give 3.83 J/m². The work to part is less, since a side lies lower when it's relaxed as it was first made."]}, "run_times": ["search of a film's placings with PET-MAD (188 atoms): 448 s on 16 vCPUs (AMD EPYC).", "r²SCAN+rVV10 relaxation of a slab, 5 runs (44 to 188 atoms): 98 to 1,719 s each on 16 vCPUs (AMD EPYC, Intel Xeon)."]}